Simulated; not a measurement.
{"formula": "CaBi3Se6", "space_group": "P2_1/m", "property": "Bader charges", "method": {"name": "r²SCAN+rVV10, with Bader's analysis of the density", "program": "our DFT code", "known_error": "In our tests on over 100 crystals, our DFT code's and VASP's mean charges of an element differed by 0.01 e in the median, and by about 0.3 e at most, in perchlorates, where our DFT code's match a calculation with all the electrons."}, "notes": ["Sites are numbered by element in the order of the structure's list, and are given only where an element's atoms differ by 0.05 e or more.", "A Bader charge is not an oxidation state: in a salt it's usually smaller, and in an alloy it also counts how the atoms share the space.", "Our own script averages the atoms' charges, and gives any maximum of the density on a bond between two like atoms of a non-metal or metalloid to those atoms.", "Electrons between the atoms, as in an electride, count as an atom's unless the density has a maximum there.", "The values leave out spin–orbit coupling."], "structure": {"cell": {"a": 12.225, "b": 4.066, "c": 12.205, "beta": 110.74}, "sites": [["Ca", "2e", 0.2053, 0.25, 0.0428], ["Bi", "2e", 0.3387, 0.25, 0.4432], ["Bi", "2e", 0.6025, 0.25, 0.1543], ["Bi", "2e", 0.9644, 0.25, 0.7169], ["Se", "2e", 0.1136, 0.25, 0.4637], ["Se", "2e", 0.2306, 0.25, 0.7911], ["Se", "2e", 0.5644, 0.25, 0.388], ["Se", "2e", 0.5989, 0.25, 0.9255], ["Se", "2e", 0.7535, 0.25, 0.752], ["Se", "2e", 0.9726, 0.25, 0.0967]], "relaxed_in": "r²SCAN+rVV10", "starting_structure": "a calculated one from the Alexandria database"}, "values": {"mean_charges_e": {"Ca": 1.51, "Bi": 1.14, "Se": -0.82}, "charges_of_unlike_sites_e": {"Se1": -0.64, "Se2": -0.78, "Se3": -0.77, "Se4": -0.94, "Se5": -0.88, "Se6": -0.93}, "mean_basin_volumes_Å3": {"Ca": 14.1, "Bi": 23.7, "Se": 33.1}}, "ground_state": {"method": "r²SCAN+rVV10", "program": "our DFT code", "energy_above_hull_meV_per_atom": 87, "magnetic_order": "none"}, "run_times": {"this_property": ["Our DFT code, r²SCAN+rVV10 single point with Bader charges (20 atoms, 144 k-points): 81 s on 16 vCPUs (Intel Xeon)."]}}